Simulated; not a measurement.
{"formula": "CaInAlF6", "space_group": "P312", "property": "large polarons", "method": {"name": "r²SCAN, by Fröhlich's model and Feynman's solution of it, from the band masses, the Born charges and the vibrations at Γ", "program": "dft", "known_error": "In our tests on six simple semiconductors and halides, the electrons' coupling lay within 20% of the value that follows from measurements in five (listed by Devreese, arXiv:cond-mat/0004497) and was half of it in CuCl (whose measured phonon we took from memory), and holes, edges of d or f bands and compounds of Pb, Bi or Po weren't tested."}, "notes": ["Spin–orbit coupling is left out. Where an edge is made of the levels of In, other than s levels, it can change that carrier's mass severalfold, and the other values change with the mass.", "Masses are in electron masses, at the polar phonons' energy from each band edge, and α is the Fröhlich coupling. The model leaves out short-range forces, which can trap a carrier whatever its α.", "Here k is in the reciprocal vectors of the cell that is given.", "The remaining notes are on the crystal's structure and ground state.", "The gap of a halide in r²SCAN is typically 25 to 35% too narrow, by our tests."], "caution": "Some of these results are doubtful; see the notes after them.", "structure": {"cell": {"a": 5.573, "c": 5.645}, "sites": [["Ca", "1a", 0, 0, 0], ["In", "1d", "1/3", "2/3", 0.5], ["Al", "1e", "2/3", "1/3", 0], ["F", "6l", 0.3904, 0.0725, 0.8172]], "relaxed_in": "r²SCAN", "starting_structure": "a calculated one from the Alexandria database"}, "values": {"electron_frohlich_coupling": 8.2, "electron_polaron_binding_meV": null, "electron_polaron_mass_m_e": null, "hole_frohlich_coupling": 11.4, "hole_polaron_binding_meV": null, "hole_polaron_mass_m_e": null, "mean_longitudinal_polar_phonon_meV": 30}, "ground_state": {"method": "r²SCAN", "program": "dft", "energy_above_hull_meV_per_atom": 85, "magnetic_order": "none"}, "notes_on_the_results": {"notes": ["ε∞ is 2.31 and ε₀ is 13.4, and 1/ε∞ − 1/ε₀, as a mean over directions, is 0.354. The longitudinal polar modes that screen most lie between 10 and 79 meV. One mean stands for them only roughly.", "Electrons, at M: the conductivity mass is 0.93, and α uses ⟨√m⟩² = 0.96. Summed over the polar modes, α is 8.20, and with a mean phonon of 29 meV the length √(ħ/2mω) is 11.6 Å. The polaron is bound by 296 meV, and its mass is 40. The polaron's binding and mass count as no value, since so strongly coupled a carrier may well trap itself and hop, which a large polaron's model doesn't describe.", "Holes, at a point near k = (0.33, 0.33, 0.2): the conductivity mass is 1.8, and α uses ⟨√m⟩² = 1.9. Summed over the polar modes, α is 11.35, and with a mean phonon of 30 meV the length √(ħ/2mω) is 8.3 Å. The polaron is bound by 490 meV, and its mass is 420. The polaron's binding and mass count as no value, since so strongly coupled a carrier may well trap itself and hop, which a large polaron's model doesn't describe. Another valley at A, 0.10 eV further from the gap, is left out."]}, "run_times": {"this_property": ["r²SCAN DFPT Γ-point phonons, permittivity and Born charges with their ground state (9 atoms, 4×4×4 k-mesh, further k-points of its own for the field's response): 11 s on 16 vCPUs (AMD EPYC).", "r²SCAN single point with band energies, 5 runs (9 atoms, 4×4×4 k-mesh): from 4 s (bands at 1 k-point) to 19 s (bands at 98 k-points) on 4 vCPUs, summing to 48 s.", "r²SCAN single point with band energies (9 atoms, 4×4×4 k-mesh, bands at 196 k-points): 7 s on 16 vCPUs (Intel Xeon).", "Together these used 8.0 vCPU-minutes."]}}